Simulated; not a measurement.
{"formula": "Nd3CuGeS7", "space_group": "P6_3", "property": "dielectric response", "method": {"name": "r²SCAN perturbation theory, at 0 K", "program": "our DFT code", "known_error": "In our tests against measurements, in r²SCAN, electronic permittivities over 5, in transition metals' compounds, were typically 16% too high (12 crystals), and static ones under 20 in those compounds were 13% off (10, mostly measured at room temperature), but no tested crystal had 4f in the core without being an oxide."}, "notes": ["Our six compounds of Cu had electronic permittivities 15 to 38% too high.", "The indices and the reflectance, at normal incidence, hold well below the gap and above the vibrations, and the polarisability is by Clausius and Mossotti's relation. A single permittivity is a mean over directions, and the single index and the reflectance follow from the mean electronic permittivity. The principal indices are listed lowest first, and the birefringence is their spread.", "Tensors have x along a and y in the plane of a and b, and a Born tensor is that of the atom at its site's listed position, with a row for each direction of the field. An element's sites are numbered in the structure's order.", "The listed frequencies are harmonic, at Γ and transverse, with each degenerate set given once. Stability away from Γ wasn't calculated.", "The static permittivity is for a cell that keeps its shape, so it leaves out any part from a piezoelectric strain.", "The remaining notes are on the crystal's structure and ground state.", "Nd is calculated as trivalent, with its 4f electrons held in the core, so their moment and levels are left out. Its PAW file is pslibrary's, regenerated with an added f projector that was set by agreement with VASP.", "r²SCAN puts Cu's and Ag's filled d levels too high, so such a compound's gap is typically 0.6 to 1.1 eV too narrow, and can close."], "values": {"static_permittivity": 15.0, "electronic_permittivity": 7.01, "ionic_permittivity": 7.95, "refractive_index": 2.65, "principal_refractive_indices": [2.605, 2.669, 2.669], "birefringence": 0.064, "reflectance_below_the_gap": 0.204, "electronic_polarisability_Å3_per_formula_unit": 41.9, "static_permittivity_tensor": [[14.1, 0, 0], [0, 14.1, 0], [0, 0, 16.7]], "electronic_permittivity_tensor": [[7.12, 0, 0], [0, 7.12, 0], [0, 0, 6.79]], "born_charges_e": [{"site": "Nd", "mean": 4.1, "tensor": [[3.46, -0.22, -0.35], [-0.11, 5.09, -0.55], [-0.19, -0.03, 3.74]]}, {"site": "Cu", "mean": 0.24, "tensor": [[0.14, -0.02, 0], [0.02, 0.14, 0], [0, 0, 0.44]]}, {"site": "Ge", "mean": 2.92, "tensor": [[2.72, 0.22, 0], [-0.22, 2.72, 0], [0, 0, 3.31]]}, {"site": "S1", "mean": -2.11, "tensor": [[-1.92, -0.06, 0], [0.06, -1.92, 0], [0, 0, -2.5]]}, {"site": "S2", "mean": -2.3, "tensor": [[-2.83, -0.15, -0.06], [-0.29, -1.58, 0.12], [0.02, 0.12, -2.49]]}, {"site": "S3", "mean": -2.15, "tensor": [[-2.57, 0.16, -0.12], [0.28, -2.2, 0.22], [-0.21, 0.15, -1.67]]}], "infrared_active_frequencies_cm-1": [52, 73, 79, 107, 116, 128, 131, 157, 169, 171, 187, 206, 211, 240, 247, 258, 296, 302, 312, 367, 376, 425], "permittivity_that_each_adds": [0.59, 0.47, 0.04, 0.19, 0.31, 0.2, 1.31, 0.34, 0.13, 1.22, 0.1, 0.06, 0.37, 0.17, 1.92, 0.14, 0.05, 0.02, 0.0, 0.0, 0.22, 0.09], "other_optical_frequencies_cm-1": [82, 85, 86, 89, 94, 107, 115, 128, 133, 151, 177, 197, 208, 214, 237, 257, 258, 278, 283, 291, 312, 366, 389, 426], "highest_polar_longitudinal_frequency_cm-1": 437}, "structure": {"cell": {"a": 10.191, "c": 5.857}, "sites": [["Nd", "6c", 0.1276, 0.3567, 0], ["Cu", "2a", 0, 0, 0.4686], ["Ge", "2b", "1/3", "2/3", 0.5832], ["S", "2b", "1/3", "2/3", 0.2106], ["S", "6c", 0.0905, 0.2514, 0.4795], ["S", "6c", 0.1051, 0.5838, 0.7354]], "relaxed_in": "r²SCAN", "starting_structure": "a calculated one from the Materials Project"}, "ground_state": {"method": "r²SCAN", "program": "our DFT code", "energy_above_hull_meV_per_atom": 0, "magnetic_order_without_4f_moments": "none"}, "notes_on_the_results": {"notes": ["Of the 7.95 that the ions add to the mean permittivity, 1.92 comes from the vibration at 247 cm⁻¹ (kinetic energy 83% S), 1.31 from that at 131 cm⁻¹ (43% Nd, 31% Cu and 23% S) and 1.22 from that at 171 cm⁻¹ (60% S and 28% Nd). The lowest vibration that adds 0.1 or more is at 52 cm⁻¹ (79% Nd and 15% S), and adds 0.59. The polar vibrations' mean frequency, weighted by what each adds and taken over inverse squares, is 120 cm⁻¹.", "The lowest optical vibration's kinetic energy is 79% Nd and 15% S, and the highest one's 71% S and 29% Ge."]}, "run_times": {"this_property": ["Our DFT code, r²SCAN DFPT Γ-point phonons, permittivity and Born charges with their ground state (24 atoms, 45 k-points, 288-point k-mesh for the field's response in a reduced basis): 43 min on 16 vCPUs (Intel Xeon)."]}}